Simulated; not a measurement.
{"property": "core-level binding energies and their shifts (XPS)", "surface": "bare bixbyite In₂O₃(111)", "species": "Hacac (acetylacetone (enol)), adsorbed whole. 1 of its C is bonded to 1 O of the surface; 2 of its O are each bonded to 1 In of the surface.", "structure_from": "r²SCAN+rVV10 in our DFT code relaxed it, after a search with a learned potential. It's the lowest structure found in which the adsorbate stays whole, but the search also met a lower product of a reaction. In that functional it lies at -1.83 eV from the clean slab and the free adsorbate.", "series": ["Core levels after adsorption of Hacac on bare oxides, changing the oxide", "Core levels after adsorption of Hacac on bixbyite In₂O₃(111), changing how the surface is ended"], "slab": "The slab was cut from the bulk crystal, with 3 trilayers, of which the lowest is held. Its back is bare and relaxed. Here its cell has 74 O, 48 In, 5 C and 8 H in all, on 1.78 nm², which makes 0.56 of the added species per nm².", "definition": "A binding energy is the energy that takes one electron out of that atom's core shell, with the other electrons relaxed and the nuclei held, as in the main line of an X-ray photoelectron spectrum (XPS). It counts from the clean face's vacuum level, with the substrate's own lines held where they are on the clean face, as spectra are aligned in practice. A measured spectrum counts from the sample's Fermi level, and so lies several eV lower, so it's the distances between the lines here, the substrate's included, that compare with one. A shift is this line less the other, so that a positive one is a higher binding energy. Its initial-state part is the change in the depth of the shell's Kohn–Sham level without a hole, and its final-state part is the rest, which is negative where the hole is better screened. Satellites, multiplets and vibrations are left out.", "method": "Plane-wave PAW DFT in VASP 6.6.1, in r²SCAN, HSE06 and PBEsol, all on that one structure, with a cutoff of 450 eV, real-space projectors, Gaussian smearing of 0.05 eV, the Γ point, and the Coulomb kernel cut off across the vacuum. The PAW files are O, In_d, C and H. Each energy is the difference of two self-consistent total energies, with and without the hole (ΔSCF). The hole is spherical and has no spin, and the rest of the core is frozen. The runs have no spin. The electron leaves the slab. Our own classical correction turns the thin slab, with a hole in every cell, into a thick solid with one hole. It treats the hole as a charge in a layered dielectric (after Komsa and Pasquarello, Phys. Rev. Lett. 110, 095505, 2013), whose permittivity is the slab's own answer to a field in r²SCAN. With a hole the bands' fillings are held, with few or no empty bands, so VASP's warnings of too few bands and of their order are expected. The energy is minimised until a step gains under 3 meV, or for at most 16 steps (twice, if those still gain over 30), in PBEsol from the ground state's orbitals, and then in each other functional from the last one's. That aims at the state which grows out of the ground state, though where the hole pulls an empty level down, electrons can drift into it. Charges are Bader's, from critic2, and count the hole's own. They're only a rough guide to a shift, since a hole makes its atom's basin swell, and the border between two atoms of one element moves easily. So a species' gain of Bader electrons overstates what the hole draws from the slab, most of all where its atom is bonded to the surface. A bond here is a distance within about 0.4 Å of the sum of two covalent radii.", "scale": "The calculation gives only differences, so each functional is made to match one measured line of each element, which no shift depends on: O 1s at 539.9 eV in H2O gas (as given by Ozaki et al., 2016); C 1s at 290.84 eV in CH4 gas (as given by Wang and Chong, 2025); In 3d5/2 at 443.9 eV from the Fermi level in indium (as given by the X-Ray Data Booklet), with HSE06 made to match r²SCAN on InMe3 gas instead. ", "known_errors": "Our lab check was on OH, water and small molecules on oxides, half of them on TiO₂. r²SCAN missed 14 measured shifts between two lines of one element in one sample by 0.30 eV on average, or 11% of their mean size (HSE06 by 0.31 eV and PBEsol by 0.29 eV), and by 1.1 at most, and had the right sign in 14 of the 14 of 0.2 eV or more. It missed 4 distances between lines of unlike elements by 0.34 eV on average, or 0.16% (HSE06 by 0.26 eV and PBEsol by 0.53 eV), and by 0.5 at most. That met our own marks. The scale of In is set in a metallic crystal, and carries over to other materials less well. On such scales r²SCAN's binding energies of gases were off from measurements by -0.1 to +0.1 eV for Sn, -1.2 to -0.3 eV for Ti, -1.1 to -0.3 eV for Cr, +0.3 to +0.4 eV for Fe and +0.2 to +0.9 eV for Co (at most 0.3%), and no other element was tested. A distance between such a line and another element's has that error too, and shifts between like compounds should be surer. On the molecules by which we chose the PAW files, r²SCAN's shifts differed on average from those of all-electron PySCF, whose whole core relaxes, by 0.03 eV for O (2%; 8 molecules; 0.05 eV in the final-state part alone), 0.05 eV for C (1%; 10 molecules; 0.03 eV in the final-state part alone) and 0.04 eV for In (2%; 3 molecules; 0.08 eV in the final-state part alone). In tests on a few insulators and semiconductors, a line moved by 0.03 eV on average and 0.16 at most with the holes twice as far apart, at the same coverage (21 holes, in PBEsol); by 0.03 eV on average and 0.10 at most with a thicker slab (9 holes, in PBEsol); by 0.01 eV on average and 0.08 at most with a finer k-mesh (15 holes, in PBEsol); by 0.03 eV on average and 0.13 at most with a cutoff of 600 eV and exact projectors (9 holes, in r²SCAN). Between our thin slabs of one compound, the distance of the substrate's own lines from each other varies by up to about 0.4 eV (0.7 in SrTiO₃). No shift of a surface species from a free molecule was checked against measurements, and such a one also has the error of the face's vacuum level. The lines are for this coverage, and include the field of the species in the other cells. In three PBEsol tests outside metals, a quarter of the coverage moved a line by 0.14 to 0.37 eV, or 14 to 27% of the species' change to the vacuum level. A line also depends on its structure: bonds 0.02 Å shorter moved one molecule's Hf 4f by 0.22 eV.", "substrate": {"about": "Its own lines are of a hole on one atom near the clean slab's middle, which is only 4 Å under its outermost atoms, moved by their initial-state shifts to the mean of that element's atoms there.", "binding_energy_eV": {"In 3d5/2": {"r²SCAN": 449.37, "HSE06": 449.38, "PBEsol": 449.3}, "O 1s": {"r²SCAN": 534.94, "HSE06": 534.9, "PBEsol": 535.11}}, "standard_deviation_of_those_atoms'_levels_in_r²SCAN_eV": {"In": 0.1, "O": 0.14}, "electronic_permittivity_in_the_slab's_middle_in_r²SCAN": 4.5, "change_of_the_vacuum_level_from_the_clean_face's_in_r²SCAN_eV": -0.2}, "lines": [{"line": "O 1s", "atom": "O1", "which_is": "O in Hacac, bonded to C, and to In of the surface", "atoms_like_it_with_itself": 1, "bond_lengths_ang": {"C": [1.35], "surface In": [2.2]}, "hydrogen_bonds": ["accepted from O, 1.48 Å from the H"], "height_over_the_clean_face's_outermost_heavy_atom_ang": 0.9, "binding_energy_eV": {"r²SCAN": 536.22, "HSE06": 536.15, "PBEsol": 536.32}, "shifts": [{"from": "the substrate's own line", "eV": {"r²SCAN": 1.28, "HSE06": 1.24, "PBEsol": 1.21}, "initial-state_part_in_r²SCAN_eV": 0.15, "final-state_part_in_r²SCAN_eV": 1.13}, {"from": "free Hacac's O bonded to C", "eV": {"HSE06": -1.04, "PBEsol": -1.01}, "initial-state_part_in_r²SCAN_eV": 0.37, "final-state_part_in_r²SCAN_eV": -1.36}], "in_r²SCAN": {"bader_charge_without_and_with_the_hole_e": [-1.25, -0.74], "species'_gain_of_bader_electrons_with_the_hole": 0.25, "correction_for_the_hole's_images_already_included_eV": 1.91}}, {"line": "C 1s", "atom": "C2", "which_is": "C in Hacac, bonded to O and 2 C, and to O of the surface", "atoms_like_it_with_itself": 1, "bond_lengths_ang": {"O": [1.46], "C": [1.5, 1.51], "surface O": [1.44]}, "height_over_the_clean_face's_outermost_heavy_atom_ang": 1.4, "binding_energy_eV": {"r²SCAN": 292.83, "HSE06": 292.96, "PBEsol": 292.85}, "shifts": [{"from": "free Hacac's C bonded to O and 2 C (the one at 292.87 eV in r²SCAN, 1.31, 1.38 and 1.49 Å from its heavy neighbours)", "eV": {"r²SCAN": -0.04, "HSE06": -0.05, "PBEsol": -0.02}, "initial-state_part_in_r²SCAN_eV": 1.06, "final-state_part_in_r²SCAN_eV": -1.1}], "in_r²SCAN": {"bader_charge_without_and_with_the_hole_e": [0.9, -0.16], "species'_gain_of_bader_electrons_with_the_hole": 0.63, "correction_for_the_hole's_images_already_included_eV": 1.94}}, {"line": "O 1s", "atom": "O3", "which_is": "O in Hacac, bonded to H and C, and to In of the surface", "atoms_like_it_with_itself": 1, "bond_lengths_ang": {"H": [1.03], "C": [1.46], "surface In": [2.18]}, "hydrogen_bonds": ["donated to O, 1.48 Å from the H"], "height_over_the_clean_face's_outermost_heavy_atom_ang": 1.0, "binding_energy_eV": {"r²SCAN": 537.36, "HSE06": 537.36, "PBEsol": 537.41}, "shifts": [{"from": "the substrate's own line", "eV": {"r²SCAN": 2.42, "HSE06": 2.46, "PBEsol": 2.3}, "initial-state_part_in_r²SCAN_eV": 1.05, "final-state_part_in_r²SCAN_eV": 1.37}, {"from": "free Hacac's O bonded to H and C", "eV": {"r²SCAN": -1.33, "HSE06": -1.3, "PBEsol": -1.31}, "initial-state_part_in_r²SCAN_eV": 0.2, "final-state_part_in_r²SCAN_eV": -1.53}], "in_r²SCAN": {"bader_charge_without_and_with_the_hole_e": [-1.21, -0.74], "species'_gain_of_bader_electrons_with_the_hole": 0.29, "correction_for_the_hole's_images_already_included_eV": 1.89}}, {"line": "C 1s", "atom": "C4", "which_is": "C in Hacac, bonded to O and 2 C", "atoms_like_it_with_itself": 1, "bond_lengths_ang": {"O": [1.35], "C": [1.35, 1.49]}, "height_over_the_clean_face's_outermost_heavy_atom_ang": 1.7, "binding_energy_eV": {"r²SCAN": 291.07, "HSE06": 291.15, "PBEsol": 291.08}, "shifts": [{"from": "free Hacac's C bonded to O and 2 C (the one at 292.87 eV in r²SCAN, 1.25, 1.43 and 1.50 Å from its heavy neighbours)", "eV": {"r²SCAN": -1.8, "HSE06": -1.93, "PBEsol": -1.76}, "initial-state_part_in_r²SCAN_eV": -0.38, "final-state_part_in_r²SCAN_eV": -1.42}], "in_r²SCAN": {"bader_charge_without_and_with_the_hole_e": [0.52, -0.57], "species'_gain_of_bader_electrons_with_the_hole": 0.24, "correction_for_the_hole's_images_already_included_eV": 1.99}}, {"line": "C 1s", "atom": "C5", "which_is": "C in Hacac, bonded to H and 2 C", "atoms_like_it_with_itself": 1, "bond_lengths_ang": {"H": [1.08], "C": [1.35, 1.5]}, "height_over_the_clean_face's_outermost_heavy_atom_ang": 1.9, "binding_energy_eV": {"r²SCAN": 288.67, "HSE06": 288.7, "PBEsol": 288.79}, "shifts": [{"from": "free Hacac's C bonded to H and 2 C", "eV": {"r²SCAN": -1.47, "HSE06": -1.46, "PBEsol": -1.45}, "initial-state_part_in_r²SCAN_eV": -0.09, "final-state_part_in_r²SCAN_eV": -1.38}], "in_r²SCAN": {"bader_charge_without_and_with_the_hole_e": [0.03, -1.23], "species'_gain_of_bader_electrons_with_the_hole": 0.24, "correction_for_the_hole's_images_already_included_eV": 1.99}}, {"line": "C 1s", "atom": "C6", "which_is": "C in Hacac, bonded to 3 H and C", "atoms_like_it_with_itself": 2, "bond_lengths_ang": {"H": [1.09, 1.09, 1.09], "C": [1.51]}, "height_over_the_clean_face's_outermost_heavy_atom_ang": 2.3, "binding_energy_eV": {"r²SCAN": 289.67, "HSE06": 289.68, "PBEsol": 289.69}, "shifts": [{"from": "free Hacac's C bonded to 3 H and C (the one at 291.21 eV in r²SCAN, 1.49 Å from its heavy neighbour)", "eV": {"HSE06": -1.56, "PBEsol": -1.51}, "initial-state_part_in_r²SCAN_eV": -0.36, "final-state_part_in_r²SCAN_eV": -1.18}], "in_r²SCAN": {"bader_charge_without_and_with_the_hole_e": [0.0, -1.1], "species'_gain_of_bader_electrons_with_the_hole": 0.2, "range_of_the_like_atoms'_initial-state_shifts_from_this_one_eV": [0.0, 0.26], "correction_for_the_hole's_images_already_included_eV": 2.06}}, {"line": "In 3d5/2", "atom": "In7", "which_is": "surface In bonded to 5 O, and to O of the species", "atoms_like_it_with_itself": 2, "bond_lengths_ang": {"O": [2.12, 2.13, 2.13, 2.15, 2.43], "species O": [2.18]}, "height_over_the_clean_face's_outermost_heavy_atom_ang": -1.0, "binding_energy_eV": {"r²SCAN": 449.45, "HSE06": 449.47, "PBEsol": 449.4}, "shifts": [{"from": "the substrate's own line", "eV": {"r²SCAN": 0.08, "HSE06": 0.08, "PBEsol": 0.1}, "initial-state_part_in_r²SCAN_eV": -0.08, "final-state_part_in_r²SCAN_eV": 0.16}], "in_r²SCAN": {"bader_charge_without_and_with_the_hole_e": [1.92, 2.37], "correction_for_the_hole's_images_already_included_eV": 1.71}}, {"line": "O 1s", "atom": "O8", "which_is": "surface O bonded to 3 In, and to C of the species", "atoms_like_it_with_itself": 1, "bond_lengths_ang": {"In": [2.25, 2.28, 2.43], "species C": [1.44]}, "height_over_the_clean_face's_outermost_heavy_atom_ang": 0.1, "binding_energy_eV": {"r²SCAN": 536.05, "HSE06": 536.03, "PBEsol": 536.2}, "shifts": [{"from": "the substrate's own line", "eV": {"r²SCAN": 1.11, "HSE06": 1.13, "PBEsol": 1.09}, "initial-state_part_in_r²SCAN_eV": 0.5, "final-state_part_in_r²SCAN_eV": 0.61}], "in_r²SCAN": {"bader_charge_without_and_with_the_hole_e": [-1.22, -0.76], "correction_for_the_hole's_images_already_included_eV": 1.81}}], "agreement_of_the_functionals": {"shifts_whose_sign_they_agree_on": 8, "shifts_whose_sign_they_disagree_on": 0, "other_shifts_within_0.1_eV_of_zero_in_one_or_more": 2, "their_mean_span": "0.06 eV, or 5% of the shifts' mean size"}, "clean_face's_top_atoms'_binding_energies_in_r²SCAN_eV": ["O bonded to 3 In, 0.0 Å deep: 534.11", "In bonded to 6 O, 0.8 Å deep: 448.85", "In bonded to 6 O, 1.1 Å deep: 449.18", "In bonded to 5 O, 0.9 Å deep: 449.55", "O bonded to 4 In, 1.8 Å deep: 534.76", "O bonded to 3 In, 0.4 Å deep: 534.51", "O bonded to 3 In, 0.5 Å deep: 534.94"], "structure": {"about": "In Å, with z along the outward normal. The atoms with lines are numbered, and the rest of the species and the slab's nearest atoms follow.", "cell_ang": [[14.324, 0.0, 0.0], [-7.162, 12.405, 0.0], [0.0, 0.0, 22.0]], "atoms": ["O1 0.00 0.00 0.00", "C2 -2.54 1.38 0.46", "O3 -2.47 -0.04 0.13", "C4 -0.05 1.13 0.74", "C5 -1.20 1.80 0.98", "C6 -3.67 1.58 1.43", "In7 -3.18 -0.06 -1.94", "O8 -2.87 2.05 -0.78", "C 1.26 1.54 1.35", "H 1.21 2.53 1.79", "H 2.04 1.52 0.58", "H 1.55 0.82 2.12", "H -1.17 2.69 1.59", "H -4.61 1.24 0.99", "H -3.48 1.03 2.35", "H -3.77 2.64 1.67", "H -1.46 -0.24 0.05", "O -2.60 -1.99 -2.57", "O -4.62 1.16 -2.93", "O -1.39 0.74 -2.75", "O -4.95 -1.16 -1.40", "In 0.70 0.22 -2.07", "In -1.25 2.89 -2.09", "In -4.69 3.02 -1.75", "O 0.67 2.30 -1.62", "O -6.40 2.03 -0.91", "O -3.01 3.85 -2.95", "O 2.87 0.84 -2.22", "O 0.59 -1.88 -2.39", "In 2.47 3.09 -2.07", "In -6.47 0.17 -2.02", "In -4.46 -3.15 -1.80", "O -4.58 4.98 -0.92", "O -1.00 4.85 -1.26"]}, "run_times": ["the ground state of a slab in VASP, in PBEsol and then r²SCAN and then HSE06, with its answer to a field (135 atoms): 4,901 s on 16 vCPUs (AMD EPYC).", "a core hole of a slab in VASP, in PBEsol and then r²SCAN and then HSE06, 8 runs (135 atoms): 1,970 to 2,724 s each on 16 vCPUs (AMD EPYC, Intel Xeon)."]}